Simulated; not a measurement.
{"formula": "Mg7Si8O22(O2)", "space_group": "C2/m", "property": "spin–orbit splittings at the band edges", "method": {"name": "r²SCAN with spin–orbit coupling", "program": "dft", "known_error": "In our tests on 11 semiconductors with no atom heavier than tellurium, r²SCAN's split-off energies were typically 5% under the measured ones (in Carrier and Wei, arXiv:cond-mat/0403409), while its gaps are usually too narrow, and its spin splittings have had only one test against measurement (Sakano et al., arXiv:1205.3005)."}, "notes": ["The bands, and so the gap, were made self-consistent with spin–orbit coupling, with no atom moved.", "The crystal has an inversion, which with time reversal keeps every level twofold, so no band's spins are split.", "Coordinates of k are in the reciprocal axes of the conventional cell.", "The remaining notes are on the crystal's structure and ground state.", "The gap in r²SCAN is typically 20 to 30% too narrow, by our tests."], "values": {"r²SCAN_gap_without_the_coupling_eV": 4.02, "r²SCAN_gap_with_the_coupling_eV": 4.02, "valence_top_at": "near k = (0.33, 1, 0)", "conduction_bottom_at": "near k = (0.39, 0.06, 0.08)", "valence_spin_splitting_meV": 0, "valence_spin_splitting_coefficient_α_eV_Å": 0, "conduction_spin_splitting_meV": 0, "conduction_spin_splitting_coefficient_α_eV_Å": 0}, "structure": {"cell": {"a": 9.611, "b": 18.12, "c": 5.268, "beta": 100.28}, "sites": [["Mg", "2a", 0, 0, 0], ["Mg", "4g", 0, 0.1799, 0], ["Mg", "4h", 0, 0.0999, 0.5], ["Mg", "4h", 0, 0.2638, 0.5], ["Si", "8j", 0.2062, 0.3288, 0.2451], ["Si", "8j", 0.2179, 0.4155, 0.7543], ["O", "4i", 0.0673, 0, 0.6089], ["O", "4i", 0.3351, 0, 0.2918], ["O", "8j", 0.1119, 0.0896, 0.1893], ["O", "8j", 0.1178, 0.254, 0.2207], ["O", "8j", 0.1221, 0.1786, 0.7038], ["O", "8j", 0.1526, 0.3654, 0.5018], ["O", "8j", 0.157, 0.3822, -0.0025]], "relaxed_in": "r²SCAN", "starting_structure": "a calculated one from the Alexandria database"}, "ground_state": {"method": "r²SCAN", "program": "dft", "energy_above_hull_meV_per_atom": 50, "magnetic_order": "none"}, "notes_on_the_results": {"notes": ["Without the coupling, neither edge is a threefold level that lies clear of the other bands, so no split-off energy is given."]}, "run_times": {"this_property": ["r²SCAN+SOC single point with band energies (39 atoms, 24 k-points, with a search for the band edges over many further k-points): 33 s on 16 vCPUs (AMD EPYC)."]}}